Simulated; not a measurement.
{"formula": "Cs3Mn2SnBr9", "space_group": "P-3m1", "property": "relaxed structure and formation energy", "method": {"name": "r²SCAN+U+rVV10 (U = 1.7 eV on Mn)", "program": "dft", "known_error": "On oxides and halides with a U in our tests, it missed measured formation enthalpies by 0.03 eV per atom and volumes by 2% on average. Its competing phases and elements may have used any of our builds. Put on one zero, their energies agreed within 0.13 meV per atom in nine of ten, but about one magnetic run in fifty ended in another state."}, "notes": ["A learned potential took the relaxation's first steps, and DFT finished it. No distortion of lower symmetry was looked for, except any that an order of spins or orbitals brings, so the crystal may be unstable against one.", "The values with spin–orbit coupling rest on a further run, with no atom moved and the spins started along c. All the others leave it out.", "The hull is built from a list of measured and predicted phases of these elements, in the same method. Most of those were relaxed by a learned potential and then loosely by DFT, which in a few left the potential's cell as it was.", "The energies of the metals with a U, and of O₂, F₂ and Cl₂, each have a shift that is fitted to measured formation enthalpies.", "A label such as Cs1 counts that element's sites, in the structure's order.", "The formation energy is relative to bcc Cs, Mn's fitted energy, grey Sn and solid Br₂.", "Our list of phases has no other structure of this formula, so none was compared.", "In our tests on five chlorides and bromides, the gap in r²SCAN with a U was up to 1.5 eV too narrow.", "r²SCAN+U+rVV10 can choose the wrong magnetic order, or give one to a crystal that really has none."], "caution": "Some of these results are doubtful; see the notes after them.", "structure": {"cell": {"a": 7.775, "c": 9.558}, "sites": [["Cs", "1a", 0, 0, 0], ["Cs", "2d", "1/3", "2/3", 0.3321], ["Mn", "2d", "1/3", "2/3", 0.8442], ["Sn", "1b", 0, 0, 0.5], ["Br", "3e", 0.5, 0, 0], ["Br", "6i", 0.1738, 0.8262, 0.6783]], "relaxed_in": "r²SCAN+U+rVV10 (U = 1.7 eV on Mn)", "before_relaxation": {"source": "a calculated one from the Alexandria database", "space_group": "P-3m1", "cell": {"a": 7.886, "c": 9.697}, "sites": [["Cs", "1a", 0, 0, 0], ["Cs", "2d", "1/3", "2/3", 0.3297], ["Mn", "2d", "1/3", "2/3", 0.8436], ["Sn", "1b", 0, 0, 0.5], ["Br", "3e", 0.5, 0, 0], ["Br", "6i", 0.1747, 0.8253, 0.6796]]}}, "values": {"formation_energy_eV_per_atom": -1.527, "energy_above_hull_meV_per_atom": 20, "band_gap_eV": 2.53, "gap_is_direct": false, "least_direct_gap_eV": 2.85, "density_g_per_cm3": 4.47, "volume_Å3_per_atom": 33.36, "magnetic_order": "antiferromagnetic", "kind_of_order_is_decided_in_this_method": true, "net_moment_μB_per_formula_unit": 0.0, "formation_energy_with_spin_orbit_eV_per_atom": -1.522, "band_gap_with_spin_orbit_eV": 2.46, "dimensions_of_bonding": 3, "is_polar": false, "nearest_neighbours_Å": {"Mn–Br": 2.67, "Sn–Br": 2.9, "Cs–Br": 3.86}, "neighbours": {"Cs1": "12 Br (6 at 3.86 and 6 at 3.89 Å) [CsBr₁₂ cuboctahedron]", "Cs2": "12 Br (9 at 3.89 and 3 at 3.95 Å) [CsBr₁₂ cuboctahedron]", "Mn": "6 Br (3 at 2.67 and 3 at 2.69 Å) [MnBr₆ octahedron]", "Sn": "6 Br at 2.90 Å [SnBr₆ octahedron]", "Br1": "2 Mn at 2.69 Å (180° apart) and 4 Cs at 3.89 Å", "Br2": "1 Mn at 2.67 Å, 1 Sn at 2.90 Å (Mn–Br–Sn 180°) and 4 Cs (1 at 3.86, 2 at 3.89 and 1 at 3.95 Å)"}, "lowest_mixture_of_other_formulas": [{"formula": "CsMnBr3", "space_group": "P6_3/mmc", "share_of_atoms": 0.667, "formation_energy_eV_per_atom": -1.643, "structure_is_from": "the Materials Project"}, {"formula": "CsSn2Br5", "space_group": "I4/mcm", "share_of_atoms": 0.229, "formation_energy_eV_per_atom": -1.18, "structure_is_from": "the Materials Project"}, {"formula": "Cs4SnBr6", "space_group": "R-3c", "share_of_atoms": 0.105, "formation_energy_eV_per_atom": -1.741, "structure_is_by_analogy": true}], "energy_above_that_mixture_meV_per_atom": 20}, "notes_on_the_results": {"notes": ["Through its 6 Br, Mn shares corners with 3 Mn (Mn–Br–Mn 180°) and 3 Sn. Through its 6 Br, Sn shares corners with 6 Mn. That count leaves out Cs.", "In rougher runs, whose k-points may differ, another magnetic order lies only 1.5 meV per Mn above the one that is given, and has a gap in r²SCAN+U+rVV10 that is about 0.4 eV narrower.", "Occupations of the d shells' natural orbitals, out of 1 for each spin, with U = 1.7 eV on Mn: Mn, majority 1.00 × 3, 0.99 × 2 and minority 0.10 × 2, 0.03 × 3.", "The band gap is indirect, from K to A. The least direct gap lies at H."]}, "run_times": {"relaxation_and_ground_state": ["The learned potential PET-OMat, first guess at the structure, which DFT may not use (15 atoms): 8 s on 4 vCPUs (AMD EPYC).", "r²SCAN+U+rVV10 single point, 4 runs (15 atoms, spin-polarised): from 23 s to 31 s (both of those: 18 k-points, light settings) on 4 vCPUs (Intel Xeon), summing to 1.8 min.", "r²SCAN+U+rVV10 single point, 9 runs (spin-polarised): from 10 s (30 atoms, 9 k-points, light settings) to 26 s (30 atoms, 24 k-points, light settings) on 16 vCPUs (Intel Xeon), summing to 2.7 min.", "r²SCAN+U+rVV10 relaxation (15 atoms, 18 k-points, spin-polarised, 5 steps): 16 s on 16 vCPUs (Intel Xeon).", "r²SCAN+U+rVV10 single point with band energies, 3 runs (15 atoms, spin-polarised): from 16 s (18 k-points, bands at 10 k-points) to 40 s (100 k-points, bands at 29 k-points) on 16 vCPUs (Intel Xeon), summing to 96 s.", "r²SCAN+U+rVV10+SOC single point with band energies (15 atoms, 18 k-points, bands at 10 k-points): 25 s on 16 vCPUs (Intel Xeon).", "Together these used 87 vCPU-minutes."]}}